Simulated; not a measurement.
{"formula": "YHfSi", "space_group": "P4/nmm", "property": "relaxed structure and formation energy", "method": {"name": "r²SCAN", "program": "dft", "known_error": "On alloys and other crystals with few anions or none in our tests, it missed measured formation enthalpies by 0.05 eV per atom and volumes by 1.5% on average. Its competing phases and elements may have used any of our builds. Put on one zero, their energies agreed within 0.13 meV per atom in nine of ten, but about one magnetic run in fifty ended in another state."}, "notes": ["A learned potential took the relaxation's first steps, and DFT finished it. No distortion of lower symmetry was looked for, except any that an order of spins or orbitals brings, so the crystal may be unstable against one.", "The values with spin–orbit coupling rest on a further run, with no atom moved and the spins started along c. All the others leave it out.", "The hull is built from a list of measured and predicted phases of these elements, in the same method. Most of those were relaxed by a learned potential and then loosely by DFT, which in a few left the potential's cell as it was.", "In our tests the cohesive energies of 22 transition metals missed by 0.4 eV per atom on average, and a compound carries its elements' errors in proportion.", "The states at the Fermi level are averaged over about 0.1 eV.", "The formation energy is relative to hcp Y (ferromagnetic in r²SCAN, unlike the real metal; the moments lower that metal by about 40 meV per Y atom), hcp Hf and diamond Si.", "Our list of phases has no other structure of this formula, so none was compared."], "caution": "Some of these results are doubtful; see the notes after them.", "structure": {"origin_choice": 2, "cell": {"a": 4.165, "c": 7.763}, "sites": [["Y", "2c", 0.25, 0.25, 0.3485], ["Hf", "2a", 0.75, 0.25, 0], ["Si", "2c", 0.25, 0.25, 0.7496]], "relaxed_in": "r²SCAN", "before_relaxation": {"source": "a calculated one from the Alexandria database", "space_group": "P4/nmm", "origin_choice": 2, "cell": {"a": 4.17, "c": 7.756}, "sites": [["Y", "2c", 0.25, 0.25, 0.3483], ["Hf", "2a", 0.75, 0.25, 0], ["Si", "2c", 0.25, 0.25, 0.7474]]}}, "values": {"formation_energy_eV_per_atom": -0.677, "energy_above_hull_meV_per_atom": 67, "cohesive_energy_eV_per_atom": 5.73, "band_gap_eV": 0.0, "states_at_fermi_level_per_eV_per_atom": 0.59, "unenhanced_sommerfeld_coefficient_mJ_per_K2_per_mol_of_atoms": 1.39, "density_g_per_cm3": 7.29, "volume_Å3_per_atom": 22.44, "magnetic_order": "ferrimagnetic", "kind_of_order_is_decided_in_this_method": false, "net_moment_μB_per_formula_unit": 0.04, "formation_energy_with_spin_orbit_eV_per_atom": -0.676, "band_gap_with_spin_orbit_eV": 0.0, "states_at_fermi_level_with_spin_orbit_per_eV_per_atom": 0.61, "dimensions_of_bonding": 3, "is_polar": false, "nearest_neighbours_Å": {"Hf–Si": 2.85, "Y–Si": 3.04}, "neighbours": {"Y": "5 Si (4 at 3.04 and 1 at 3.11 Å), 4 Hf at 3.41 Å and 4 Y at 3.77 Å", "Hf": "4 Si at 2.85 Å, 4 Hf at 2.95 Å and 4 Y at 3.41 Å", "Si": "4 Hf at 2.85 Å and 5 Y (4 at 3.04 and 1 at 3.11 Å)"}, "lowest_mixture_of_other_formulas": [{"formula": "Hf2Si", "space_group": "I4/mcm", "share_of_atoms": 0.5, "formation_energy_eV_per_atom": -0.789, "structure_is_from": "the Materials Project"}, {"formula": "Y5Si3", "space_group": "P6_3/mcm", "share_of_atoms": 0.444, "formation_energy_eV_per_atom": -0.784, "structure_is_from": "the Materials Project"}, {"formula": "Y", "share_of_atoms": 0.056}], "energy_above_that_mixture_meV_per_atom": 67}, "notes_on_the_results": {"notes": ["The relaxed crystal is itself among the listed phases, one built by analogy with a form of YTiSi.", "The magnetic order is undecided, since the lowest states are too close to rank with confidence. DFT often gives a metal weak moments that the real one lacks, so this one's may not be real."]}, "run_times": {"relaxation_and_ground_state": ["The learned potential PET-MAD, first guess at the structure, which DFT may not use (6 atoms): 21 s on 4 vCPUs (AMD EPYC).", "r²SCAN single point, 12 runs: from 6 s (6 atoms, 64 k-points, spin-polarised) to 60 s (12 atoms, 144 k-points, spin-polarised, light settings) on 4 vCPUs (AMD EPYC), summing to 4.3 min.", "r²SCAN single point, 2 runs (12 atoms, spin-polarised, light settings): 24 s (108 k-points) and 37 s (144 k-points) on 16 vCPUs (AMD EPYC).", "r²SCAN relaxation (6 atoms, 294 k-points, spin-polarised, 4 steps): 12 s on 16 vCPUs (AMD EPYC).", "r²SCAN relaxation (6 atoms, 294 k-points, 6 steps): 16 s on 4 vCPUs (AMD EPYC).", "r²SCAN single point with band energies (6 atoms, 648 k-points, bands at 165 k-points, spin-polarised): 18 s on 16 vCPUs (AMD EPYC).", "r²SCAN single point with density of states (6 atoms, 128 k-points, 1,024-point k-mesh for the density of states, spin-polarised): 19 s on 4 vCPUs (AMD EPYC).", "r²SCAN+SOC single point with density of states (6 atoms, 128 k-points, 1,024-point k-mesh for the density of states): 21 s on 16 vCPUs (AMD EPYC).", "Together these used 51 vCPU-minutes."]}}